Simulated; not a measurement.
{"formula": "KNO3", "space_group": "Pnma", "property": "relaxed structure and ground state", "method": {"name": "PBE0", "program": "dft", "in_general": "The crystal is relaxed with density functional theory in a plane-wave PAW code, using PBE0, a hybrid functional with a quarter of exact exchange, with spin. DFT starts from a learned potential's guess (PET-MAD or PET-OMat) where that lies near the starting structure, and from the starting structure too where the guess goes far. A few collinear magnetic orders are tried wherever a moment survives, and the relaxation keeps the starting symmetry unless such an order lowers it. All this is at 0 K, for perfectly ordered crystals, without zero-point energy, spin–orbit coupling, a Hubbard U or long-range dispersion forces. Here r²SCAN relaxes each crystal first and searches its magnetic orders. PBE0 then relaxes it again on a coarser k-mesh, and its energy is corrected to the usual mesh by the change that r²SCAN shows between the two. In HSE06, where we tested it, that leaves an error of about 2 meV per atom in an insulator, and up to 20 in a metal. Where both functionals give a crystal no moments and a gap of over 0.15 eV, and r²SCAN shows that the coarser mesh displaces its structure, that is corrected in the same way."}, "values": {"volume_Å3_per_atom": 16.46, "density_g_per_cm3": 2.04, "formation_energy_eV_per_atom": -0.985, "band_gap_eV": 5.91, "least_direct_gap_eV": 5.91, "magnetic_order": "none"}, "structure": {"cell": {"a": 6.565, "b": 5.443, "c": 9.215}, "sites": [["K", "4c", 0.2459, 0.25, 0.0837], ["N", "4c", 0.084, 0.25, 0.7458], ["O", "4c", 0.0871, 0.25, 0.611], ["O", "8d", 0.0844, 0.0523, 0.8133]], "relaxed_in": "PBE0", "starting_structure": "a measured one from the Crystallography Open Database", "before_relaxation": {"space_group": "Pnma", "cell": {"a": 6.431, "b": 5.414, "c": 9.166}, "sites": [["K", "4c", 0.2432, 0.25, 0.0834], ["N", "4c", 0.0848, 0.25, 0.7452], ["O", "4c", 0.0893, 0.25, 0.6098], ["O", "8d", 0.0849, 0.0508, 0.8134]]}}, "measured": ["Measured at 298 K: a = 6.431 Å, b = 5.414 Å and c = 9.166 Å (Nimmo and Lucas, Journal of Physics C Solid State Physics, 1973; COD 9012754). The relaxed volume is 3.2% larger. In the measured cell, the relaxed fractional coordinates put every atom within 0.02 Å of its measured place."], "notes_on_the_results": {"notes": ["Relaxed KNO₃: space group Pnma, 20 atoms in the primitive cell, 16.46 Å³ per atom, 2.04 g/cm³", "Neighbours: K has 9 O at 2.87 to 2.94 Å. N has 3 O at 1.24 Å. O1 has 1 N at 1.24 Å and 3 K (1 at 2.87 and 2 at 2.94 Å). O2 has 1 N at 1.24 Å and 3 K (1 at 2.88, 1 at 2.90 and 1 at 2.91 Å). The shortest K–N distance is 3.29 Å.", "Formation energy: −0.985 eV per atom, from bcc K (space group Im-3m), N₂ molecules and O₂ molecules.", "Magnetism: no moments.", "r²SCAN had relaxed the crystal to 15.52 Å³ per atom.", "Band gap (PBE0): 5.91 eV, direct, at Γ. The nitrate ion also absorbs light near 4.1 eV, by an excitation within the ion, which a band gap leaves out (in water at 303 nm: Holliman et al., 2017, Sci. Rep. 7, 11105). On this structure r²SCAN's gap is 3.64 eV, and direct."]}, "run_times": {"this_calculation": ["r²SCAN single point, 4 runs (20 atoms): from 4 s (12 k-points) to 11 s (120 k-points) on 4 vCPUs (AMD EPYC), summing to 33 s.", "r²SCAN relaxation (20 atoms, 36 k-points, 7 steps): 6 s on 16 vCPUs (AMD EPYC).", "PBE0 relaxation (20 atoms, 12 k-points, 8 steps): 70 s on 16 vCPUs (Intel Xeon).", "r²SCAN single point with band energies (20 atoms, 36 k-points, bands at 73 k-points): 8 s on 16 vCPUs (Intel Xeon).", "r²SCAN single point with band energies (20 atoms, 36 k-points, bands at 11 k-points): 8 s on 4 vCPUs (AMD EPYC).", "PBE0 single point (20 atoms, 18 k-points): 11 s on 16 vCPUs (AMD EPYC).", "Together these used 28 vCPU-minutes."]}}